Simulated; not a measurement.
{"formula": "YOsB4", "space_group": "Pbam", "property": "electric field gradients and quadrupole couplings", "method": {"name": "r²SCAN", "program": "dft", "known_error": "These runs use's own PAW data, which differ from the ground state's."}, "notes": ["The gradients are for atoms at rest. Vzz is the tensor's principal value of largest size. A coupling is the size of eQVzz/h, for the isotope's tabulated quadrupole moment Q (Stone, IAEA, INDC(NDS)-0833, 2021). A site's number counts its element's sites in the structure's order.", "Spin–orbit coupling is left out, which can move the gradients at and beside Os. In our tests it moved some heavy elements' by next to nothing, and Bi's in Bi₂Se₃ by over half.", "We haven't compared a gradient at Os with measurement, so the known error doesn't cover it."], "caution": "Some of these results are doubtful; see the notes after them.", "values": {"sites": {"Y": {"Vzz_1e21_V_per_m2": 3.56, "asymmetry": 0.29}, "Os": {"Vzz_1e21_V_per_m2": 7.08, "asymmetry": 0.52, "Vzz_axis": "along c", "isotope": "189Os", "quadrupole_coupling_size_MHz": 147, "highest_NQR_line_MHz": 76.9}, "B1": {"Vzz_1e21_V_per_m2": -0.74, "asymmetry": 0.25, "isotope": "11B", "quadrupole_coupling_size_MHz": 0.729, "highest_NQR_line_MHz": 0.368}, "B2": {"Vzz_1e21_V_per_m2": 1.03, "asymmetry": 0.39, "isotope": "11B", "quadrupole_coupling_size_MHz": 1.01, "highest_NQR_line_MHz": 0.519}, "B3": {"Vzz_1e21_V_per_m2": -0.79, "asymmetry": 0.46, "isotope": "11B", "quadrupole_coupling_size_MHz": 0.774, "highest_NQR_line_MHz": 0.4}, "B4": {"Vzz_1e21_V_per_m2": -0.61, "asymmetry": 0.93, "isotope": "11B", "quadrupole_coupling_size_MHz": 0.595, "highest_NQR_line_MHz": 0.337}}}, "structure": {"cell": {"a": 5.957, "b": 11.527, "c": 3.566}, "sites": [["Y", "4g", 0.1281, 0.1501, 0], ["Os", "4g", 0.1407, 0.4066, 0], ["B", "4h", 0.025, 0.691, 0.5], ["B", "4h", 0.1121, 0.5466, 0.5], ["B", "4h", 0.137, 0.97, 0.5], ["B", "4h", 0.2116, 0.8146, 0.5]], "relaxed_in": "r²SCAN", "starting_structure": "a calculated one from the Materials Project"}, "ground_state": {"method": "r²SCAN", "program": "dft", "energy_above_hull_meV_per_atom": 0, "magnetic_order": "none"}, "notes_on_the_results": {"notes": ["By Löwdin's projections in the DFT code, Os's d orbitals hold 6.79 electrons, and dxy + dx²−y² − (dxz + dyz)/2 − dz² is +0.27, with z along the axis of Vzz. These counts move charge from anions to cations, so they compare only between sites with like neighbours, and to about 0.03 electron. A positive imbalance makes Vzz more positive, but uneven p orbitals, which aren't counted, often outweigh it.", "At Y, B1, B2, B3 and B4, a coarser mesh of k-points may change the gradient by up to a quarter, or by 0.04 × 10²¹ V/m² where it is small.", "Where the asymmetry is near 1, Vzz's sign and axis say little."]}, "run_times": {"this_property": ["r²SCAN single point with electric field gradients (24 atoms, 728 k-points): 2.8 min on 4 vCPUs (Intel Xeon).", "r²SCAN single point with electric field gradients on a coarser k-mesh as a check (24 atoms, 360 k-points): 68 s on 4 vCPUs (Intel Xeon).", "r²SCAN single point (24 atoms, 360 k-points): 18 s on 16 vCPUs (AMD EPYC).", "Together these used 21 vCPU-minutes."]}}